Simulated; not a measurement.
{"formula": "CuNi2(SeO3)2Cl2", "space_group": "C2/m", "property": "band gap", "method": {"name": "HSE06, without phonons or spin–orbit coupling", "program": "dft", "known_error": "In our tests on 44 magnetic insulators of 3d metals, HSE06 missed the measured gap, mostly an edge of absorption, by 0.7 eV on average, and was usually too wide."}, "notes": ["Whether the gap is direct is judged in the zone of the magnetic cell, which is twice as large as the crystal's primitive cell and folds its bands.", "Excitations within a partly filled d shell can absorb light far below this gap.", "The remaining notes are on the crystal's structure and ground state.", "r²SCAN binds monovalent Cu in oxides too weakly against divalent Cu and the metal, by about 0.1 eV for each Cu atom in our test against measurement. So it makes Cu₂O unstable against CuO and Cu, though the real one is stable.", "r²SCAN+U+rVV10 can choose the wrong magnetic order, or give one to a crystal that really has none."], "caution": "The crystal's structure or ground state is in some doubt; see the notes after the results.", "structure": {"cell": {"a": 9.229, "b": 6.391, "c": 6.921, "beta": 116.04}, "sites": [["Cu", "2a", 0, 0, 0], ["Ni", "4i", 0.4737, 0, 0.2197], ["Se", "4i", 0.1458, 0, 0.7235], ["Cl", "4i", 0.3084, 0, 0.4013], ["O", "4i", 0.3458, 0, 0.8857], ["O", "8j", 0.0671, 0.1869, 0.833]], "relaxed_in": "r²SCAN+U+rVV10 (U = 2.4 eV on Ni)", "starting_structure": "a calculated one from the Open Quantum Materials Database"}, "values": {"band_gap_eV": 3.53, "gap_type": "indirect", "least_direct_gap_eV": 3.62, "sizes_of_the_largest_moments_within_atomic_spheres_μB": {"Ni": 1.71, "Cu": 0.74}}, "ground_state": {"method": "r²SCAN+U+rVV10", "program": "dft", "energy_above_hull_meV_per_atom": 28, "band_gap_eV": 1.6, "magnetic_order": "antiferromagnetic"}, "notes_on_the_results": {"notes": ["The remaining notes are on the crystal's structure and ground state.", "The crystal's strongest bonds, judged by their lengths, formed layers before its relaxation, and now form a three-dimensional network."]}, "run_times": {"this_property": ["HSE06 single point with band energies (26 atoms, 24 k-points, bands at 4 k-points, spin-polarised): 49 s on 16 vCPUs (AMD EPYC)."]}}